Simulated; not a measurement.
{"formula": "CuI", "space_group": "F-43m", "property": "the electronic and static permittivities, Born charges and optical vibrations at Γ", "method": {"name": "the dielectric response, starting from the crystal as relaxed in PBE+D3", "program": "our DFT code", "run_in": "PBE+D3", "as_run": ["Our DFT code calculated the response to a field and the vibrations at Γ by perturbation theory in PBE+D3, for the relaxed crystal. The k-mesh may be coarse for the vibrations. It wasn't refined further, since a small error in their forces would change the static permittivity by under 4%."], "by_quantity": ["birefringence: PBE+D3, of the electrons alone, at long wavelengths; in size", "refractive index: PBE+D3, of the electrons alone, at long wavelengths"], "in_general": "Perturbation theory gives the electronic permittivity and, except in most magnets, the Born charges. Where it can't take the ground state's functional, another stands in. Harmonic vibrations give the ions' part. Against measurements, r²SCAN's electronic permittivity was typically 5% off (HSE06's 2%), at worst 31% high or 66% low, and the top frequency 3%. Across 120 crystals, r²SCAN's static permittivity was typically 4% off below 20, and 21% above. Our DFT code gives the electrons' response and force constants. A repeat uses VASP. Our own scripts take slopes where runs give only forces or Berry phases, impose symmetry and sum rules, find the modes, and apply Gonze and Lee's formulas.", "caveats": ["In our tests r²SCAN's ε∞ was 7% above measurement in GaAs, but 29% in Cu₂O, whose band edge has d states."]}, "caution": "Some of these results are doubtful; see the notes after them.", "structure": {"cell": {"a": 5.971}, "sites": [["Cu", "4a", 0, 0, 0], ["I", "4c", 0.25, 0.25, 0.25]], "relaxed_in": "PBE+D3", "starting_structure": "a measured one from the Crystallography Open Database"}, "values": {"electronic_permittivity": 6.47, "static_permittivity": 7.6, "refractive_index": 2.543, "birefringence": 0, "lowest_optical_vibration_at_Γ_in_cm⁻¹": 143, "highest_vibration_at_Γ_without_the_longitudinal_shift_in_cm⁻¹": 143, "highest_vibration_at_Γ_with_the_longitudinal_shift_in_cm⁻¹": 155}, "notes_on_the_results": {"notes": ["Our DFT code calculated the response to a field and the vibrations at Γ by perturbation theory in PBE+D3, for the relaxed crystal. The k-mesh may be coarse for the vibrations. It wasn't refined further, since a small error in their forces would change the static permittivity by under 4%.", "Electronic permittivity ε∞, with the ions held: 6.47. Well below the gap and above the vibrations, the mean gives a refractive index of 2.543. In PBE+D3, whose gaps are usually too narrow, the least direct gap is only 1.25 eV, so the index and the figures that follow from it may be too large. In our tests r²SCAN's ε∞ was 7% above measurement in GaAs, but 29% in Cu₂O, whose band edge has d states.", "Born charges in e, as means over directions: Cu +1.03, I −1.03.", "Static permittivity, with the ions free and the cell held: 7.60. The ions' part comes from the vibration at 143 cm⁻¹, whose kinetic energy is 67% Cu and 33% I.", "Optical vibrations at Γ, without the longitudinal shift, in cm⁻¹: 143* (×3). Those marked * are infrared-active. With the field that a long polar wave brings, the highest frequency in any direction is 155 cm⁻¹."], "on_the_method": {"caveats": ["In PBE+D3, whose gaps are usually too narrow, the least direct gap is only 1.25 eV, so the index and the figures that follow from it may be too large."]}}, "run_times": {"this_calculation": ["Our DFT code, PBE+D3 DFPT Γ-point phonons, permittivity and Born charges with their ground state (2 atoms, 432 k-points, 864-point k-mesh for the field's response in a reduced basis): 20 s on 4 vCPUs (Intel Xeon)."]}}